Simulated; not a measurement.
{"formula": "C28H40B2N8Ni", "space_group": "P-1", "property": "orbital make-up of the electronic states", "method": {"name": "r²SCAN+rVV10, with Löwdin's projections of the states", "program": "our DFT code", "known_error": "In our tests on 61 crystals, our DFT code and VASP agreed within 0.05 eV on a centre and 1 point on a share nine times in ten, but another choice of orbitals often changes a share by 10 to 60% of itself, and typically moves a centre by 0.1 eV, or by 0.3 for an early metal's d and 0.7 for a metal's p."}, "notes": ["Our DFT code projects the states on free atoms' orbitals, made orthogonal by Löwdin's method, and our own script averages over energy, so counts and shares are approximate.", "A shell's centre is the mean energy of the middle 80% of its filled states, over all its element's atoms, and its marks are the means around their 10% and 90% points. Its count includes its share of the bonds, so a formally empty shell has one too.", "Energies are from the valence-band top, and states are counted down to −12 eV. A shell may have gaps between its marks, so its centre is a mean and needn't be a level. Weight in a distant band can pull a mark far out, and the centre too.", "The shares of the highest filled and the lowest empty state are means over any states that are degenerate with them. Those within 0.3 eV can differ, since a flatter band nearby can outweigh that state.", "The rest of the states lies in shells that aren't named, such as most elements' outer s, or in no orbital, as between the atoms. Most metals' empty p shells aren't projected on, so their neighbours' counts and shares take in part of that weight.", "The remaining notes are on the crystal's structure and ground state.", "In a crystal of molecules, the gap in r²SCAN+rVV10 was typically 35 to 45% narrower than by G₀W₀ in our tests."], "caution": "Some of these results are doubtful; see the notes after them.", "values": {"filled_shells": {"N 2p": {"electrons_per_atom": 3.3, "centre_eV": -5.75, "lower_mark_eV": -10.5, "upper_mark_eV": -1.6}, "H 1s": {"electrons_per_atom": 0.7, "centre_eV": -5.56, "lower_mark_eV": -9.7, "upper_mark_eV": -2.1}, "Ni 3d": {"electrons_per_atom": 8.5, "centre_eV": -1.23, "lower_mark_eV": -4.5, "upper_mark_eV": 0.0}, "B 2p": {"electrons_per_atom": 1.7, "centre_eV": -4.64, "lower_mark_eV": -9.8, "upper_mark_eV": -0.8}, "C 2p": {"electrons_per_atom": 3.0, "centre_eV": -4.76, "lower_mark_eV": -9.2, "upper_mark_eV": -1.6}}, "shares_within_0.3_eV_of_the_valence_band_top_percent": {"Ni 3d": 76, "C 2p": 11, "N 2p": 3, "H 1s": 2, "B 2p": 1, "the rest": 7}, "shares_within_0.3_eV_of_the_conduction_band_bottom_percent": {"Ni 3d": 56, "N 2p": 22, "C 2p": 5, "H 1s": 1, "the rest": 16}, "shares_of_the_highest_filled_state_percent": {"Ni 3d": 77, "C 2p": 10, "N 2p": 2, "H 1s": 2, "B 2p": 1, "the rest": 8}, "shares_of_the_lowest_empty_state_percent": {"Ni 3d": 56, "N 2p": 22, "C 2p": 5, "H 1s": 2, "the rest": 16}}, "structure": {"cell": {"a": 7.434, "b": 9.182, "c": 10.502, "alpha": 90.08, "beta": 80.67, "gamma": 66.17}, "sites": [["N", "2i", 0.1558, 0.8791, 0.8478], ["N", "2i", 0.1655, 0.1091, 0.998], ["N", "2i", 0.2347, 0.9436, 0.7505], ["N", "2i", 0.2468, 0.1518, 0.8873], ["H", "2i", 0.0276, 0.4063, 0.2684], ["H", "2i", 0.0764, 0.8502, 0.5445], ["H", "2i", 0.0692, 0.5758, 0.1052], ["H", "2i", 0.0894, 0.5022, 0.3859], ["H", "2i", 0.1071, 0.6622, 0.4903], ["H", "2i", 0.1288, 0.9335, 0.3338], ["H", "2i", 0.1458, 0.8035, 0.1342], ["H", "2i", 0.1975, 0.6449, 0.89], ["H", "2i", 0.2032, 0.1127, 0.1919], ["H", "2i", 0.2366, 0.2031, 0.4289], ["H", "2i", 0.251, 0.0236, 0.4917], ["H", "2i", 0.2647, 0.4124, 0.561], ["H", "2i", 0.2768, 0.5205, 0.182], ["H", "2i", 0.2931, 0.3905, 0.7224], ["H", "2i", 0.3084, 0.7371, 0.3283], ["H", "2i", 0.4293, 0.1287, 0.6118], ["H", "2i", 0.4506, 0.8508, 0.5809], ["H", "2i", 0.4634, 0.2455, 0.8396], ["H", "2i", 0.469, 0.5629, 0.6615], ["H", "2i", 0.4701, 0.2405, 0.0995], ["Ni", "1a", 0, 0, 0], ["B", "2i", 0.1717, 0.1299, 0.7599], ["C", "2i", 0.0117, 0.524, 0.3035], ["C", "2i", 0.0424, 0.7874, 0.4695], ["C", "2i", 0.0685, 0.7701, 0.2206], ["C", "2i", 0.1151, 0.5923, 0.1966], ["C", "2i", 0.1467, 0.809, 0.3369], ["C", "2i", 0.1854, 0.1527, 0.5148], ["C", "2i", 0.2114, 0.3705, 0.6514], ["C", "2i", 0.2399, 0.7198, 0.8235], ["C", "2i", 0.2458, 0.1397, 0.0947], ["C", "2i", 0.2649, 0.1903, 0.6323], ["C", "2i", 0.3702, 0.8251, 0.6663], ["C", "2i", 0.3778, 0.68, 0.7085], ["C", "2i", 0.3783, 0.2079, 0.915], ["C", "2i", 0.3814, 0.2036, 0.0465]], "relaxed_in": "r²SCAN+rVV10", "starting_structure": "a measured one from the Crystallography Open Database"}, "ground_state": {"method": "r²SCAN+rVV10", "program": "our DFT code", "energy_above_hull_meV_per_atom": 179, "magnetic_order": "none"}, "notes_on_the_results": {"notes": ["What a shell has below the lowest energy that is counted, as in the 2s bands of N, O and F, is left out, so its count can be short. That limit may run through a band here, so the marks and centres of N 2p may depend on it."]}, "run_times": {"this_property": ["Our DFT code, r²SCAN+rVV10 single point with density of states (79 atoms, 36 k-points, 378-point k-mesh for the density of states): 5.8 min on 16 vCPUs (Intel Xeon)."]}}